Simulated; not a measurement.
{"subject": "Diffusion of one Bi adatom on bare wurtzite ZnO(10-10)", "series": ["Adatoms on bare wurtzite ZnO(10-10), in which the adatom changes", "Bi adatoms on bare faces of compounds and semiconductors, in which the substrate changes"], "substrate": "The cell has Zn₆₄O₆₄ and one adatom, in 12.90 × 10.39 Å at 90°, and is 24.8 Å high. The slab was cut from the bulk crystal, with 4 bilayers, of which the lowest 2 are held. Its back is bare. Its lattice constants are r²SCAN+rVV10's. The clean slab was relaxed in each semilocal method, also from one random shake, which found nothing lower by over 0.02 eV.", "method": {"r²SCAN+rVV10": "Plane-wave PAW in the DFT code, with a cutoff of 570 eV (the middle of a smooth one), 2 × 2 k-points shifted off Γ, Gaussian smearing of 0.01 eV extrapolated to zero, and a dipole correction. Spin is collinear, with a free moment. Each site and saddle is converged to 0.03 eV/Å on DFT's own forces, and each saddle's DFT curvature along its path is negative or nearly zero, unless a doubt says otherwise. Forces had an SCF tolerance of 1e-6 eV an atom, which is looser than the default. Each energy had the default, and the program's search for lower electronic states.", "rev-vdW-DF2": "Converged in the same way in the same cell, with a cutoff of 510 eV. Its points began at r²SCAN+rVV10's, and it had no search of its own for other sites or paths.", "PBEsol": "Converged in the same way in the same cell, with a cutoff of 510 eV. Its points began at r²SCAN+rVV10's, and it had no search of its own for other sites or paths.", "HSE06+D3(BJ)": "Single points on r²SCAN+rVV10's structures, at 510 eV, with the search for lower electronic states. D3 has its published weights, under which its coefficients can jump along a path, so the barriers are HSE06's without it. Only each route's highest saddle was repeated.", "search": "The learned potential PET-MAD-S v1.6.0 and then PET-OMat-S v1.0.0, corrected to this case's 237 r²SCAN+rVV10 points, proposed the structures. From 18 unlike places it found 7 sites and traced 13 paths between sites. Exchange with the surface's atoms isn't covered. Every energy here is DFT's, but which sites a saddle joins, and the stability of each point in other directions, rest on that corrected potential. Further rounds let routes stop at minima beneath the surface that lie above the lowest site, but DFT converged no lower route, so the sites and routes are the earlier rounds'.", "left_out": "The energies have no zero-point or thermal part, and no spin–orbit coupling. The cell is neutral, and the surface has no defects but those named."}, "known_errors": ["Against 87 measured barriers on flat faces, mostly of metals, r²SCAN+rVV10's median error is 26% (0.08 eV), more often too high than too low, which misses our mark of 20%. Between cases that share an adatom or a substrate and differ by over 0.1 eV, it has the right order in 169 of 186 pairs, with a mean error of 47% of the mean difference. The measurements have errors too, and those of different laboratories sometimes differ severalfold. Only 9 of them aren't on metals (Ge(001), Si(001), TiO2(110), graphene), and there the median error is 31% (0.09 eV), or 26% in PBEsol.", "Against 26 measured adsorption energies of metal atoms, nearly all on metals, r²SCAN+rVV10's median error is 26% (0.53 eV; always guessing the measured median gives 15%), and it binds too strongly in 21. That misses our mark of 10%.", "A harder search from other starts, begun on another potential, was made for 19 random cases of this sort (4 slower ones, on the less symmetric faces above all, had not ended, and may do worse). It changed 1 of 18 barriers by over 0.03 eV (+0.12 eV), and 3 more had a value in only one of the searches. Rearranged structures are only met by chance, and it met one over 0.1 eV below the usual search's lowest in 4 of those cases. In one its lowest site was 0.1 eV (3%) lower.", "Thicker or wider slabs of this sort weren't tried with an adatom."], "meanings": "An adsorption energy is from the clean slab and the free atom, and is negative where the atom binds. A barrier for hopping is the highest saddle on the lowest route that was found from the adatom's lowest site to a copy of it, less that site's energy. A structure counts as rearranged, and not as a site, if an atom of the slab has left its place, or if the adatom lies over 2 Å below where it would touch the slab from above (by covalent radii).", "doubts": ["Some of these results are doubtful; see the notes after them."], "energies_eV": {"barrier for hopping, in the easiest direction": {"r²SCAN+rVV10": 0.598, "rev-vdW-DF2": 0.412, "PBEsol": 0.441, "HSE06": 0.673}, "adsorption energy": {"r²SCAN+rVV10": -1.567, "rev-vdW-DF2": -1.768, "PBEsol": -1.652, "HSE06+D3(BJ)": -1.678}}, "not_found": ["r²SCAN+rVV10 has no barrier for hopping in any other direction, as it didn't converge on a saddle at the top of the path."], "agreement_between_methods": ["The barrier for hopping spans 0.261 eV among these 4 methods, or 49% of their mean size.", "The adsorption energy spans 0.201 eV among these 4 methods, or 12% of their mean size.", "They agree on the sign of each energy that more than one of them gives."], "rates_per_second": {"about": "At 25, 100, 250 and 400 °C, for crossing one copy of that saddle from the site that its barrier counts from, by transition-state theory with no tunnelling or recrossing. Every method takes r²SCAN+rVV10's prefactors, which treat the adatom alone, on a held slab, as a quantum harmonic oscillator. The prefactors haven't been checked against measurements, and an error of 0.1 eV in a barrier changes a rate 49-fold at 25 °C and 5.6-fold at 400 °C.", "hopping, in the easiest direction": {"prefactor": "1.3e12, 1.3e12, 1.3e12, 1.3e12 (from vibrations of 0.9, 2.4 and 3.5 THz at the site, and 2.0 and 2.9 THz across the saddle)", "r²SCAN+rVV10": "1.0e2, 1.1e4, 2.3e6, 4.4e7", "rev-vdW-DF2": "1.4e5, 3.6e6, 1.4e8, 1.1e9", "PBEsol": "4.7e4, 1.5e6, 7.5e7, 6.6e8", "HSE06": "5.6e0, 1.1e3, 4.4e5, 1.2e7", "fastest_over_slowest": "2.6e4, 3.4e3, 3.3e2, 90"}}, "routes_in_r²SCAN+rVV10": {"barrier for hopping, in the easiest direction": "The route runs along [1-210]. On the corrected potential the route has 1 move, of 3.2 Å, and advances by (3.2, 0.0) Å."}, "sites_and_saddles_in_r²SCAN+rVV10": {"lowest site": {"nearest_neighbours_A": "1 O at 2.23, 1 Zn at 2.71", "height_over_the_clean_slab's_outermost_atom_A": 1.94, "most_displaced_atom_of_the_slab": "Zn, by 0.60 Å", "adatom's_Bader_charge_e": 0.37, "adatom's_Hirshfeld_moment_muB": 0.87, "cell's_moment_muB": 1.0, "highest_filled_and_lowest_empty_level_at_the_sampled_k_points_from_the_vacuum_eV": {"r²SCAN+rVV10": [-5.11, -3.93], "HSE06+D3(BJ)": [-5.34, -3.5]}, "atoms_around_the_adatom_A": "Bi 0.00 0.00 0.00; O 0.00 -1.13 -1.93; Zn 0.00 2.10 -1.71; Zn 1.67 -0.45 -2.86; Zn -1.68 -0.46 -2.86; O 1.58 1.47 -2.91; O -1.58 1.47 -2.91; Zn 0.00 -2.99 -2.28; O 3.19 -1.14 -1.93; O -3.19 -1.14 -1.93"}, "saddle of the hop in the easiest direction": {"energy_over_the_lowest_site_eV": 0.598, "nearest_neighbours_A": "2 O at 2.49, 1 Zn at 2.96, 2 Zn at 3.01", "height_over_the_clean_slab's_outermost_atom_A": 1.71, "most_displaced_atom_of_the_slab": "Zn, by 0.45 Å", "adatom's_Bader_charge_e": 0.44, "adatom's_Hirshfeld_moment_muB": 0.6, "cell's_moment_muB": 1.0, "highest_filled_and_lowest_empty_level_at_the_sampled_k_points_from_the_vacuum_eV": {"r²SCAN+rVV10": [-4.79, -3.89], "HSE06+D3(BJ)": [-4.91, -3.49]}, "adatom's_rough_share_of_the_motion_along_the_path": 0.77, "atoms_around_the_adatom_A": "Bi 0.00 0.00 0.00; O -1.44 -1.13 -1.68; O 1.44 -1.13 -1.68; Zn 0.00 -0.50 -2.91; Zn -1.45 2.04 -1.67; Zn 1.45 2.04 -1.67; O 0.00 1.41 -2.89; Zn -1.59 -2.98 -2.05; Zn 1.59 -2.98 -2.05; Zn -3.19 -0.53 -2.47; Zn 3.19 -0.53 -2.47"}}, "clean_surface": {"band_edges_on_a_Γ_centred_2x2_mesh_from_the_vacuum_eV": {"r²SCAN+rVV10": [-5.91, -4.65], "HSE06+D3(BJ)": [-6.7, -4.17]}, "the_same_at_the_k_points_of_the_adatom's_runs,_which_can_miss_the_edges": {"r²SCAN+rVV10": [-6.07, -4.2], "HSE06+D3(BJ)": [-6.86, -3.74]}}, "free_atom": {"moment_muB": {"r²SCAN+rVV10": 3.0, "rev-vdW-DF2": 3.0, "PBEsol": 3.0, "HSE06+D3(BJ)": 3.0}}, "notes_on_the_results": {"doubts": ["The search in r²SCAN+rVV10 ended with a site or path that DFT hadn't converged and that might change a barrier."]}, "run_times": ["r²SCAN+rVV10 relaxation of a clean slab (128 atoms): 177 s on 16 vCPUs (AMD EPYC).", "search for sites and paths on the learned potential PET-MAD-S v1.6.0 (129 atoms): 421 s on 16 vCPUs (AMD EPYC).", "r²SCAN+rVV10 single points that steer the search in the DFT code, 17 runs (129 atoms): 15 to 36 s each on one H100.", "search for sites and paths on the learned potential PET-OMat-S v1.0.0, corrected to the DFT points so far, 16 runs (129 atoms): 401 to 1,348 s each on 16 vCPUs (AMD EPYC, Intel Xeon).", "r²SCAN+rVV10 points that settle a minimum, and its search for lower states, in the DFT code (129 atoms): 43 s on one H100.", "r²SCAN+rVV10 points that settle a saddle, and its search for lower states, in the DFT code, 26 runs (129 atoms): 41 to 284 s each on one H100.", "r²SCAN+rVV10 single point of a clean slab, with the search for lower states, in the DFT code (128 atoms): 124 s on 16 vCPUs (AMD EPYC).", "r²SCAN+rVV10 states of a free atom in the DFT code (1 atoms): 66 s on 8 vCPUs (AMD EPYC).", "r²SCAN+rVV10 single point of a clean slab, for its band edges, in the DFT code (128 atoms): 7 s on one H200.", "r²SCAN+rVV10 single points for the adatom's vibrations in the DFT code, 2 runs (129 atoms): 36 to 41 s each on one H100.", "rev-vdW-DF2 relaxation of a clean slab, 2 runs (128 atoms): 33 to 136 s each on 16 vCPUs (AMD EPYC).", "rev-vdW-DF2 single point of a clean slab, with the search for lower states, in the DFT code (128 atoms): 88 s on 16 vCPUs (AMD EPYC).", "rev-vdW-DF2 states of a free atom in the DFT code (1 atoms): 38 s on 8 vCPUs (AMD EPYC).", "rev-vdW-DF2 points that settle a minimum, and its search for lower states, in the DFT code (129 atoms): 35 s on one H100.", "rev-vdW-DF2 points that settle a saddle, and its search for lower states, in the DFT code (129 atoms): 36 s on one H100.", "PBEsol relaxation of a clean slab, 2 runs (128 atoms): 18 to 107 s each on 16 vCPUs (AMD EPYC).", "PBEsol single point of a clean slab, with the search for lower states, in the DFT code (128 atoms): 101 s on 16 vCPUs (AMD EPYC).", "PBEsol states of a free atom in the DFT code (1 atoms): 16 s on 8 vCPUs (AMD EPYC).", "PBEsol points that settle a minimum, and its search for lower states, in the DFT code (129 atoms): 42 s on one H100.", "PBEsol points that settle a saddle, and its search for lower states, in the DFT code (129 atoms): 41 s on one H100.", "HSE06+D3(BJ) single point of a clean slab, with the search for lower states, in the DFT code (128 atoms): 51 s on one H200.", "HSE06+D3(BJ) states of a free atom in the DFT code (1 atoms): 33 s on 8 vCPUs (AMD EPYC).", "HSE06+D3(BJ) single point of a clean slab, for its band edges, in the DFT code (128 atoms): 11 s on one H200.", "HSE06+D3(BJ) single points, with the search for lower states, in the DFT code (129 atoms): 91 s on one H100."]}